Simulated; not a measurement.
{"property": "capture of carriers at a defect's level", "host": "α-quartz SiO₂", "formula": "SiO2", "space_group": "P3_221", "defect": "Sb on a site of Si", "symbol": "Sb_Si", "level": "(+1/0)", "series": ["Capture at the levels of Sb_Si in α-quartz SiO₂", "Capture at the (+1/0) level of Sb_Si in α-quartz SiO₂, alone and with a neighbouring defect", "Capture at the (+1/0) level of defects on a site of Si in α-quartz SiO₂", "Capture at the (+1/0) level of Sb on a cation's site, in several hosts"], "method": "Every value is calculated by DFT, and not measured, in our plane-wave PAW DFT code. Each is under its method's name: the screened hybrid HSE06; DD-r²SCAN, which is r²SCAN with a share of 1/ε∞ = 0.417 of unscreened exact exchange; the middle-range hybrid HISS; or plain r²SCAN, whose gap is too narrow. The cell has 144 sites, on r²SCAN's lattice, with one mean-value k-point and smooth cutoffs centred on 510 eV (HSE06 and HISS) and 540 eV (DD-r²SCAN and r²SCAN). Each charge's start came from a search of many sites, shapes and spins in r²SCAN and HSE06. HSE06 relaxed those starts. To find two states that a downhill path joins, one charge's structure is then given the other charge and relaxed. Each method relaxed both states at those spins, and followed each along the line through the minima, with closed shells kept unpolarised. Lower electronic states were searched for at both minima's structures, and not at the other points. The points take a looser SCF tolerance than the default, which moved a test's energy by under 0.2 meV. Where the carrier leaves its orbital on the defect, the difference of the two curves is extended as a straight line. Levels have Kumagai and Oba's correction (Phys. Rev. B 89, 195205), and count from that method's own band edges. The ions beyond the cell are added, as a second vibration that a point charge displaces, to the relaxation energies, Huang–Rhys factors, light, barriers and cross-sections. Cross-sections follow Alkauskas, Yan and Van de Walle (Phys. Rev. B 90, 075202), on each method's anharmonic curves. All take HSE06's electron–phonon coupling with the bands within 26 meV of the edge, uncorrected for the cell's charge, and a point charge's Sommerfeld factor at HSE06's harmonic mean mass. That analysis is by our own code. There is no spin–orbit coupling, dispersion term, vibrational entropy or narrowing of the gap by vibrations.", "lab_check": {"result": "This kind missed most of the marks that were set before it was compared with measurements. Only its levels passed. The figures are HSE06's, mostly for Si, Ge and GaN, and no gate oxide or silicon nitride was checked.", "levels": "Passed in HSE06 and DD-r²SCAN, and missed in the other two. 55 of 57 were found, and missed by 0.13 eV on average (10% of the gap), and by up to 0.67. DD-r²SCAN's missed by 0.13, HISS's by 0.18 and r²SCAN's by 0.28. Differences within a host missed by 0.14 eV, which is 90% of their mean size, though those over 0.2 eV had the right sign in 93% of pairs. The only three in oxides (Ga₂O₃ and ZnO) were all about 0.4 eV too shallow (34 to 71% of their depth). HSE06's gaps of GaN and AlN are 8% too narrow, and the other hybrids' 5 to 16% too wide. Oxides' gaps may be further off.", "relaxation_energies": "Missed. 20 were too large by 0.17 eV on average (53% of the measured mean), as an offset and not a factor, and the other hybrids' were larger still. In GaN about 0.07 eV of that comes from how the measured ones are defined. Changes within a host were good to 28%, and those over 0.1 eV had the right sign in 96% of pairs. Ten phonon energies were 37% too low, largely as they leave out the ions beyond the cell.", "light": "Missed. All 16 energies were too low, by 0.45 eV on average (17%; DD-r²SCAN's missed by 12% and HISS's by 11%) and by up to 1.3 in ZnO, though changes over 0.2 eV within a host all had the right sign. Ten widths in GaN were within 11% on average, but their order was unreliable.", "cross_sections": "Missed badly. 30 of 44 got a value. The 16 that release under three times their relaxation energy were off by a median factor of 10, and by up to 10⁵. The other 14 were off by a median factor of about 6,000, and by up to 10¹⁰ or more, nearly all too low, as were all 7 at attractive centres.", "barriers": "Missed. The cross-sections' own had a value for only 11, which missed by 0.02 eV on average, or as much as their size. Of the 16 classical barriers on the curves, 8 were under 0.1 eV, and the rest were 0.12 to 2.3 eV. So a high barrier or a small cross-section here doesn't show that the real capture is slow."}, "known_error": "A random sample, of 69 levels of 25 defects, was repeated in HSE06 in a cell about twice as large, at one k-point. In gaps over 2 eV the levels moved by 0.3% of the gap on average, the relaxation energies by 1.5% of their mean and the barriers by 5% of theirs. In narrower gaps those were 1.3%, 7% and 27%, the last mostly in a few cases. Cross-sections typically moved under twofold, but at worst by over 10⁵ (in Ge). By the later, fuller set of those repeats, about one in nine distances between the minima, and one in seven Huang–Rhys factors, moved by 10% or more. Searching 26 crossings in all coordinates changed their barriers by about 20% of their mean, and lowered 5 by over 0.1 eV. In a small cell, VASP's HSE06 repeated 172 sums of the two relaxation energies to 0.3% of their mean in the wider gaps, and to 0.5% in the narrower. In one more it ended in another electronic state, and was 55% higher. A barrier that rests on an extended curve is rough. Searching 47 defects again, with three times the random moves, found a state that was over 0.1 eV lower at 5 of their 154 stable charges (3%), all in oxides.", "definitions": "Q is the mass-weighted distance along the straight line from the higher charge's minimum (x = 0) to the lower's (x = 1). A charge's relaxation energy is its energy at the other's structure above its own minimum. Its phonon energy is from the cell's curvature along Q about that minimum, and its Huang–Rhys factor counts the phonons in its relaxation. A barrier on the curves is the least classical energy at which the two states meet, with the carrier at its band's edge. Tunnelling or a crossing off the line can make a real activation energy far lower, and a repulsive centre's field adds to it. Marcus's is (released − λ)²/4λ, for the mean relaxation energy λ, where the two are within twofold. A capture is inverted if it releases more than the final charge's relaxation energy. Light's energies are vertical ones, between the level and that band's edge. They're given where they lie in the gap and both charges keep the carrier on the defect, and don't show that it glows. A width is at half height, for a Gaussian. It takes one vibration along the line for all those in the cell, and so is narrower than they would give wherever soft and stiff ones both take part. A cross-section is for direct capture by many phonons alone, into one final structure, and is the coefficient over √(3kT/m), with the density-of-states mass. It leaves out capture through excited or hydrogen-like states, other vibrations, Auger capture and light, so a real one can be far larger. The carrier is taken to be in its band, though many oxides trap holes by themselves. A host's atom between the sites, with an empty site beside it, has sometimes just swung aside by about 1 Å, with its bonds whole. A small v is a vacancy.", "notes_with_values_in_HSE06_unless_they_name_another_method": ["Some of these results are doubtful; see the notes after them."], "band_gap_eV": {"HSE06": 7.82, "DD-r²SCAN": 10.58, "HISS": 8.97, "r²SCAN": 6.61}, "level_above_valence_band_eV": {"HSE06": 3.66, "DD-r²SCAN": 5.4, "HISS": 4.5, "r²SCAN": 2.67}, "distance_between_the_minima_u½Å": {"HSE06": 5.75, "DD-r²SCAN": 6.11, "HISS": 6.02, "r²SCAN": 5.78}, "longest_move_of_an_atom_Å": {"HSE06": 0.71, "DD-r²SCAN": 0.74, "HISS": 0.72, "r²SCAN": 0.71}, "part_of_each_relaxation_energy_from_ions_beyond_the_cell_eV": 0.33, "states": [{"charge": 1, "net_spin_μB": 0, "structure_in_HSE06": "One Sb lies on a 4-fold site of Si, with 4 O at 1.84 to 1.85 Å.", "relaxation_energy_eV": {"HSE06": 2.04, "DD-r²SCAN": 2.35, "HISS": 2.3, "r²SCAN": 1.88}, "phonon_energy_meV": {"HSE06": 22, "DD-r²SCAN": 23, "HISS": 23, "r²SCAN": 22}, "Huang_Rhys_factor": {"HSE06": 79.0, "DD-r²SCAN": 89.0, "HISS": 88.0, "r²SCAN": 74.0}}, {"charge": 0, "net_spin_μB": 1, "structure_in_HSE06": "One Sb lies 0.32 Å from a 4-fold site of Si, with 4 O at 1.90 to 1.99 Å.", "relaxation_energy_eV": {"HSE06": 1.7, "DD-r²SCAN": 2.01, "HISS": 1.93, "r²SCAN": 1.65}, "phonon_energy_meV": {"HSE06": 27, "DD-r²SCAN": 29, "HISS": 28, "r²SCAN": 27}, "Huang_Rhys_factor": {"HSE06": 52.0, "DD-r²SCAN": 61.0, "HISS": 59.0, "r²SCAN": 52.0}}], "electron_capture": {"reaction": "Sb_Si(+1) + e⁻ → Sb_Si(0)", "centre": "attractive", "energy_released_eV": {"HSE06": 4.17, "DD-r²SCAN": 5.18, "HISS": 4.47, "r²SCAN": 3.93}, "barrier_on_the_curves_eV": {"HSE06": "not found, as the level stops moving", "DD-r²SCAN": "not found, as the level stops moving", "HISS": "not found, as the level stops moving", "r²SCAN": "not found, as the level stops moving"}, "Marcus's_barrier_eV": {"HSE06": 0.71, "DD-r²SCAN": 1.03, "HISS": 0.66, "r²SCAN": 0.66}, "emitted_light_eV": {"HSE06": 2.47, "DD-r²SCAN": 3.17, "HISS": 2.54, "r²SCAN": 2.28}, "its_width_at_0_K_eV": {"HSE06": 0.5, "r²SCAN": 0.49}, "absorbed_light_that_frees_the_carrier_eV": {"HSE06": 6.2, "DD-r²SCAN": 7.53, "HISS": 6.77, "r²SCAN": 5.81}, "no_cross_section": "The curves give none."}, "hole_capture": {"reaction": "Sb_Si(0) + h⁺ → Sb_Si(+1)", "centre": "neutral", "energy_released_eV": {"HSE06": 3.66, "DD-r²SCAN": 5.4, "HISS": 4.5, "r²SCAN": 2.67}, "Marcus's_barrier_eV": {"HSE06": 0.43, "DD-r²SCAN": 1.19, "HISS": 0.67, "r²SCAN": 0.12}, "emitted_light_eV": {"HSE06": 1.62, "DD-r²SCAN": 3.05, "HISS": 2.21, "r²SCAN": 0.79}, "its_width_at_0_K_eV": {"HSE06": 0.63, "DD-r²SCAN": 0.66, "HISS": 0.65, "r²SCAN": 0.6}, "absorbed_light_that_frees_the_carrier_eV": {"HSE06": 5.35, "DD-r²SCAN": 7.41, "HISS": 6.43, "r²SCAN": 4.33}, "doubts_on_the_cross_section": "With the coupling at Sb_Si(0) instead, HSE06 gives 4.2e-21 cm².", "direct_multiphonon_cross_section_at_300_K_cm²": {"HSE06": 1.1e-19, "DD-r²SCAN": "under 1e-24", "HISS": 1.8e-22, "r²SCAN": 1.5e-16}, "in_HSE06": {"coupling_eV_per_u½Å": 0.005, "coupling_taken_at": "Sb_Si(+1)", "Sommerfeld_factor_at_300_K": 1.0, "coefficient_at_300_K_cm³_per_s": 6.3e-13, "cross_section_cm²": {"150 K": 3.9e-20, "450 K": 3.5e-19}, "its_activation_energy_near_300_K_eV": 0.06}}, "agreement_between_methods": {"the_level_lies": {"in the gap's lower half": "HSE06 and r²SCAN", "in the gap's upper half": "DD-r²SCAN and HISS"}, "the_electron's_capture_is": {"inverted": "HSE06, DD-r²SCAN, HISS and r²SCAN"}, "the_hole's_capture_is": {"inverted": "HSE06, DD-r²SCAN, HISS and r²SCAN"}, "range_of_λ_among_the_hybrids_as_percent_of_its_mean": 15}, "atoms_in_HSE06": {"orbital_that_takes_the_carrier": "By Löwdin's projections at x = 0.5 and one k-point, which can make like atoms differ, it has 46% on Sb1 (mostly s), 17% on O3 (mostly p), 15% on O1 (mostly p) and 6% on O2 (mostly p), and 1% on the half of the atoms that is furthest from the defect.", "bonds_and_near_distances_that_change_most_Å_from_+1_to_0": ["O1–O3 3.07 → 3.85", "O3–Sb1 1.845 → 1.993", "O1–Sb1 1.838 → 1.968", "O2–Sb1 1.839 → 1.900", "O4–Sb1 1.845 → 1.906", "Si2–O4 1.653 → 1.607", "Si1–O2 1.660 → 1.617"], "columns": "atom | place at x = 0, in Å from the defect's middle | move to x = 1, in Å | moments at x = 0 and 1, in μB | Bader charges likewise", "nearest_atoms": ["Sb1 | 0.00 0.00 0.00 | -0.20 0.19 0.05 | 0.00 0.38 | 3.11 2.52", "O1 | -0.58 1.61 -0.67 | 0.44 0.09 -0.54 | 0.00 0.22 | -1.41 -1.42", "O2 | 1.69 0.32 0.66 | -0.07 -0.04 -0.06 | 0.00 0.04 | -1.41 -1.48", "O3 | -1.07 -0.64 1.36 | 0.00 -0.26 0.12 | 0.00 0.23 | -1.41 -1.42", "O4 | -0.02 -1.26 -1.35 | -0.02 0.04 0.13 | 0.00 0.02 | -1.41 -1.50", "Si1 | 2.58 -0.34 1.89 | -0.07 0.02 -0.09 | 0.00 0.00 | 3.34 3.34", "Si2 | 1.03 -2.42 -1.88 | -0.07 0.07 0.09 | 0.00 0.00 | 3.34 3.35", "O5 | -0.68 2.62 -3.08 | -0.22 0.14 -0.30 | 0.00 0.01 | -1.67 -1.67"]}, "curves_in_HSE06": {"columns": "x | Q in u½Å | the cell's energy in eV above its own minimum, of Sb_Si(+1) | of Sb_Si(0). Brackets mark a point that the curve leaves out, as one charge's electrons are changing their state there or before it, and a dash one that wasn't obtained.", "points": ["-0.95 | -5.44 | 2.615 | 3.711", "-0.72 | -4.16 | 1.425 | 2.706", "-0.51 | -2.91 | 0.637 | 2.060", "-0.28 | -1.62 | 0.177 | 1.668", "0.00 | 0.00 | 0.000 | 1.364", "0.17 | 0.96 | 0.050 | 1.162", "0.33 | 1.92 | 0.192 | 0.896", "0.50 | 2.87 | 0.419 | 0.587", "0.67 | 3.83 | 0.740 | 0.293", "0.83 | 4.79 | 1.164 | 0.080", "1.00 | 5.75 | 1.707 | 0.000", "1.23 | 7.04 | 2.636 | 0.161", "1.43 | 8.23 | 3.682 | 0.604", "1.66 | 9.53 | 4.991 | 1.388"]}, "host_crystal": {"primitive_cell_Å": ["4.9192 0.0000 0.0000", "-2.4596 4.2602 0.0000", "0.0000 0.0000 5.4160"], "supercell_matrix": [[-2, 1, 0], [-2, -3, 0], [2, 1, 2]], "nearest_image_Å": 13, "means_over_directions_in_r²SCAN": {"optical_permittivity": 2.4, "static_permittivity": 4.5, "mean_longitudinal_optical_phonon_meV": 124}, "masses_of_one_band_and_valley_in_HSE06": {"electron": {"density_of_states": 0.49, "harmonic_mean": 0.49}, "hole": {"density_of_states": 4.2, "harmonic_mean": 3.0}}}, "notes_on_the_results": {"notes_with_values_in_HSE06_unless_they_name_another_method": ["In HSE06, DD-r²SCAN, HISS and r²SCAN the level stops moving along the line before it reaches the conduction band. An excited state, which an extended curve may follow, or other motions could still take it there, so this doesn't show that electrons are captured slowly.", "In HSE06, DD-r²SCAN, HISS and r²SCAN an atom moves by over 0.6 Å, so one straight vibration describes the change only roughly.", "A level that involves a strongly relaxed state can depend on the cell. "]}, "run_times": ["HSE06 relaxation and search for lower electronic states in our DFT code, 3 runs (144 atoms): 19 to 24 s each on one H200.", "HSE06 in our DFT code: both charges' relaxations, the points of both curves, and the searches for lower electronic states (144 atoms): 137 s on one H200.", "HSE06 relaxation of the perfect supercell, and band edges in the primitive cell, in our DFT code (144 atoms): 15 s on one H200.", "HSE06 electron–phonon couplings with the band edges in our DFT code (144 atoms): 95 s on one H200.", "DD-r²SCAN in our DFT code: both charges' relaxations, the points of both curves, and the searches for lower electronic states (144 atoms): 235 s on one H200.", "DD-r²SCAN relaxation of the perfect supercell, and band edges in the primitive cell, in our DFT code (144 atoms): 14 s on one H200.", "HISS in our DFT code: both charges' relaxations, the points of both curves, and the searches for lower electronic states (144 atoms): 200 s on one H200.", "HISS relaxation of the perfect supercell, and band edges in the primitive cell, in our DFT code (144 atoms): 24 s on one H200.", "r²SCAN in our DFT code: both charges' relaxations, the points of both curves, and the searches for lower electronic states (144 atoms): 706 s on 32 vCPUs (Intel Xeon).", "r²SCAN relaxation of the perfect supercell, and band edges in the primitive cell, in our DFT code (144 atoms): 10 s on 32 vCPUs (AMD EPYC)."]}